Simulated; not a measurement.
{"material": "perovskite SrTiO₃ with 1 Sc for Ti and 1 Nb for Ti in 8 formula units, in the lowest arrangement found, stress-free", "wanted": "its permittivity, soft modes and gap, as a capacitor's dielectric", "series": ["perovskite SrTiO₃ with 1 M for Ti and 1 Nb for Ti in 8 formula units, in the lowest arrangement found, stress-free: M changes", "perovskite SrTiO₃ with n times 1 Sc for Ti and 1 Nb for Ti, in the lowest arrangement found, stress-free: the share changes", "perovskite SrTiO₃ with 1 Sc for Ti and 1 M for Ti in 8 formula units, in the lowest arrangement found, stress-free: M changes", "perovskite SrTiO₃ with 1 Sc for Ti in 8 formula units, made neutral, in the lowest arrangement found, stress-free: what makes it neutral changes", "perovskite ATiO₃ with 1 Sc for Ti and 1 Nb for Ti in 8 formula units, in the lowest arrangement found, stress-free: A changes", "perovskite SrMO₃ with 1 Sc for M and 1 Nb for M in 8 formula units, in the lowest arrangement found, stress-free: M changes"], "method": "Plane-wave PAW DFT in VASP 6.6.1 (a patched build, r10), at 0 K and without spin, in a neutral periodic cell, Sr₈Ti₆ScNbO₂₄. It has a cutoff of 600 eV, mostly the GW potentials, a correction for Pulay stress, and 8 k-points, moved a quarter of a step off Γ. The learned potential PET-MAD relaxed all 3 distinct arrangements of the added and missing atoms. It then searched for distortions from 40 shaken starts, and PBEsol relaxed its lowest 3 minima and went on from the lowest. As the cell repeats, its added Nb and Sc atoms form endless rows of sites under 4 Å apart. Each functional relaxed the atoms and the lattice itself, and went on downhill wherever a vibration at Γ was unstable, alone or with a strain, whose stiffness was taken from the learned potential. So only distortions with this cell's period were tried. Force constants are by central differences: along all 117 directions in PBEsol, and along the soft and polar ones (21 in r²SCAN+rVV10 and 29 in the LDA) in the others, with PBEsol's between the rest. Optical permittivities and Born charges are by perturbation theory, which VASP doesn't have for meta-GGAs. So each permittivity that is labelled r²SCAN+rVV10 has that functional's structure and forces, but PBEsol's optical part and Born charges on that structure. For fields of 1 MV/cm, the atoms are relaxed at fixed strain under the field's forces on their zero-field Born charges, with the symmetry that the field leaves. Gaps are on a finer mesh through Γ. A hybrid's is for the r²SCAN+rVV10 structure, as PBEsol's gap there plus the hybrid's change from it on a coarse mesh. The dielectric-dependent hybrid is PBE0 with its share of exact exchange set to 1 over PBEsol's mean optical permittivity there.", "definitions": "Permittivities are relative and at fixed strain, for one domain with classical ions at 0 K, and have no part from moving walls, hopping defects or carriers. a, b and c are the conventional axes of the ideal perovskite structure, as this cell deforms them. Where it shears them, values along a, b and c are along the three perpendicular directions that lie nearest to them. A mean is a third of the trace. A numerical range is for every force constant being 0.1 eV/Å² stiffer or softer, and a permittivity is given as over a value where a direction that carries a dipole is too flat to resolve. The permittivity between two fields is the change in electric displacement over the change in field, each applied to the relaxed cell. An axis's soft mode is the lowest transverse vibration that gives at least a tenth of the ions' permittivity along it, or else the one that gives most. Where several give about a tenth, a slight change in the forces can change which that is. A negative frequency is an imaginary one. A polar distortion is one that allows a polarisation which the ions on their ideal sites wouldn't, and may be only a dopant's off-centring. Shifts are from the nearest ideal sites, less the anions' mean shift. Their polarisation has no part from the electrons, and includes that of the atoms that move around a dopant or vacancy, which isn't ferroelectricity. Space groups hold within 0.012 Å, and coordinations are Hoppe's effective ones. A cell's framework is the bonds of the cations on Ti's sites, up to 1.3 times each one's mean length. The cell counts as its phase while it keeps most of the ideal framework's bonds, gains few others, and keeps roughly its shape, so it may be tilted, distorted, or rebuilt around a dopant.", "known_errors": ["Against measurements, where the first method is judged by marks that were set beforehand. In these checks alone, a cell with any polar distortion counts as having a 1/ε of 0, since none of the measured crystals is ferroelectric.", "1/ε of titanates and KTaO₃ at room temperature, in r²SCAN+rVV10, PBEsol and the LDA: 5 values are off by a mean 46%, 61% and 32%, or with signs −43%, −61% and −12% (mark 20%). That misses. Scored again afterwards, with each polar cell's own permittivity: 5 values are off by a mean 36%, 42% and 32%, or with signs −33%, −41% and −12%.", "1/ε of rutile, titanates and BaZrO₃ under 50 K, in r²SCAN+rVV10, PBEsol and the LDA: 6 values are off by a mean 32%, 49% and 31%, or with signs −27%, −49% and −2.7% (mark 20%). That misses.", "1/ε between undoped oxides or their axes, in r²SCAN+rVV10, PBEsol and the LDA: 20 changes are off by 23%, 24% and 26% of their mean size (mark 50%); the sign is right in 20, 20 and 20 of 20 (mark 80%). That passes. Scored again afterwards, with each polar cell's own permittivity: 20 changes are off by 24%, 26% and 26% of their mean size; the sign is right in 20, 19 and 20 of 20.", "1/ε with doping or alloying, in rutile, perovskites and MgO, where Al in rutile has only a sign, in r²SCAN+rVV10, PBEsol and the LDA: 7 changes are off by 132%, 122% and 136% of their mean size (mark 50%); the sign is right in 8, 5 and 7 of 10 (mark 80%). That misses. Scored again afterwards, with each polar cell's own permittivity: 7 changes are off by 62%, 72% and 63% of their mean size; the sign is right in 8, 6 and 7 of 10.", "Whether a crystal, alloy or strained film is ferroelectric when cold, in r²SCAN+rVV10, PBEsol and the LDA: it's right in 17, 15 and 17 of 19 (mark 80%). That passes.", "SrTiO₃'s permittivity between ±1 MV/cm at room temperature, from a fit that is probably extrapolated, and which of two directions in rutile a field lowers more, in r²SCAN+rVV10, PBEsol and the LDA: 1 value is off by 39%, 54% and 17%, or with signs 39%, 54% and 17% (mark 30%); the sign is right in 1, 1 and 1 of 1 (mark 100%). That misses.", "Undoped oxides' soft modes at room temperature, in r²SCAN+rVV10, PBEsol and the LDA: 11 values are off by a mean 17%, 27% and 15%, or with signs −14%, −27% and −9% (mark 15%). That misses.", "Undoped oxides' lattice constants at room temperature, in r²SCAN+rVV10, PBEsol and the LDA: 12 values are off by a mean 0.2%, 0.3% and 1.2%, or with signs −0.2%, −0.3% and −1.2% (mark 0.5%). That passes.", "Undoped oxides' optical permittivity, which for the first method is PBEsol's on its structure, in r²SCAN+rVV10, PBEsol and the LDA: 7 values are off by a mean 15%, 16% and 15%, or with signs 15%, 16% and 15% (mark 10%). That misses.", "Undoped oxides' gaps, mostly optical ones, in HSE06, the dielectric-dependent hybrid, r²SCAN+rVV10, PBEsol and the LDA: 18 values are off by a mean 8%, 6%, 29%, 42% and 40%, or with signs −2.6%, 3.0%, −29%, −42% and −40% (mark 10%); 11 changes are off by 38%, 20%, 38%, 48% and 43% of their mean size (mark 50%); the sign is right in 10, 11, 10, 9 and 10 of 11 (mark 80%). That passes.", "Undoped SrTiO₃ is slightly ferroelectric here in r²SCAN+rVV10 and PBEsol, but not in the LDA, so a change that undoes this can raise its permittivity. The real crystal isn't polar even when cold, because of its ions' quantum motion, which is left out here.", "A ferroelectric cell's permittivity is that of one frozen domain. So a dopant or strain that makes it more polar can lower it here, and yet raise it at room temperature, by bringing the Curie point nearer. No such permittivity has a check against measurements.", "A finer k-mesh moved a soft mode's force constant by up to 0.1 eV/Å² in rutile, anatase and SrTiO₃, which is about 3% of a permittivity of 100, and 30% of one of 1,000. Equivalent axes can differ by as much. Four cases were repeated whole on finer meshes, which moved their gaps by under 1%.", "In the first 63 repeats in Quantum ESPRESSO, with other potentials, PBEsol's 1/ε differed by a median 3%. Soft crystals differed more: KTaO₃'s permittivity was about 330 here and 2,500 there, and BaO's 109 and 75.", "A doped cell is one arrangement, and not an average over them. So the arrangement, and the cell's shape, can decide the sign of a change, and of a trend with the share.", "The learned potential slightly favours polar forms. Of the first 135 cells that were searched again from another seed, two ended lower, by 1 and 4 meV per formula unit. "], "doubts": ["Some of these results are doubtful; see the notes after them."], "static_permittivity_along_a_b_c": {"r²SCAN+rVV10": [249, 79.2, 232], "PBEsol": [213, 72.1, 201], "LDA": [1270, 108, 1270]}, "mean_static_permittivity": {"r²SCAN+rVV10": 187, "PBEsol": 162, "LDA": 880}, "principal_static_permittivities": {"r²SCAN+rVV10": [76.0, 206, 278], "PBEsol": [70.6, 172, 243], "LDA": [108, 339, 2200]}, "optical_permittivity_along_a_b_c": {"PBEsol on the r²SCAN+rVV10 structure": [5.87, 5.68, 5.86], "PBEsol": [5.84, 5.64, 5.82], "LDA": [5.97, 5.81, 5.97]}, "along a (the most polarisable axis in PBEsol)": {"static_permittivity's_numerical_range": {"r²SCAN+rVV10": [216, 362], "PBEsol": [181, "no upper bound"], "LDA": [600, "no upper bound"]}, "permittivity_between_fields_of_±1_MV_per_cm": {"r²SCAN+rVV10": 186, "PBEsol": 204, "LDA": 169}, "polarisation_gained_in_each_field_uC_per_cm2": {"r²SCAN+rVV10": [22.47, 10.27], "PBEsol": [26.14, 9.78], "LDA": [14.28, 15.39]}, "energy_stored_in_each_field_J_per_cm3": {"r²SCAN+rVV10": [4.16, 4.13], "PBEsol": [4.05, 4.09], "LDA": [4.89, 4.96]}}, "soft_mode_along_a_b_c_per_cm": {"r²SCAN+rVV10": [44, 134, 44], "PBEsol": [40, 130, 40], "LDA": [24, 128, 24]}, "its_share_of_the_ions'_permittivity": {"r²SCAN+rVV10": [0.13, 0.26, 0.11], "PBEsol": [0.18, 0.14, 0.17], "LDA": [0.82, 0.18, 0.82]}, "the_cell's_lowest_and_highest_optical_vibration_per_cm": {"PBEsol": [40, 830]}, "gap_eV": {"r²SCAN+rVV10": 2.24, "PBEsol": 1.91, "LDA": 1.79, "HSE06": 3.32, "dielectric-dependent hybrid": 3.37}, "dielectric-dependent_hybrid's_share_of_exact_exchange": 0.172, "space_group": {"r²SCAN+rVV10": "P1, with a polar distortion", "PBEsol": "P1, with a polar distortion", "LDA": "Cm, with a polar distortion"}, "a_b_c_A": {"r²SCAN+rVV10": [3.931, 3.931, 3.932], "PBEsol": [3.924, 3.926, 3.925], "LDA": [3.89, 3.879, 3.89]}, "angles_deg": {"r²SCAN+rVV10": [90.0, 90.2, 90.0], "PBEsol": [90.0, 90.2, 90.0], "LDA": [90.0, 90.3, 90.0]}, "volume_per_formula_unit_A3": {"r²SCAN+rVV10": 60.76, "PBEsol": 60.47, "LDA": 58.68}, "mean_polar_shift_of_Ti_along_a_b_c_A": {"r²SCAN+rVV10": [-0.029, 0.085, -0.032], "PBEsol": [-0.038, 0.093, -0.042], "LDA": [0.004, 0.063, -0.004]}, "polarisation_of_the_ions'_shifts_by_formal_charges_uC_per_cm2": {"r²SCAN+rVV10": 11.4, "PBEsol": 13.6, "LDA": 7.6}, "mean_angle_at_the_anions_that_join_octahedra_deg": {"r²SCAN+rVV10": 168.7, "PBEsol": 167.3, "LDA": 167.6}, "what_explains_them_in_r²SCAN+rVV10": {"by_element": {"Sr": {"mean_bond_A": 2.729, "shortest_bond_A": 2.511, "coordination": 10.8, "largest_shift_A": 0.14, "mean_PBEsol_born_charge_along_a_b_c_e": [2.55, 2.53, 2.55]}, "Ti": {"mean_bond_A": 1.951, "shortest_bond_A": 1.856, "coordination": 5.8, "largest_shift_A": 0.11, "mean_PBEsol_born_charge_along_a_b_c_e": [6.81, 6.56, 6.79]}, "Nb": {"mean_bond_A": 1.972, "shortest_bond_A": 1.928, "coordination": 6.0, "largest_shift_A": 0.03, "mean_PBEsol_born_charge_along_a_b_c_e": [8.1, 6.95, 8.11]}, "Sc": {"mean_bond_A": 2.062, "shortest_bond_A": 2.051, "coordination": 6.0, "largest_shift_A": 0.02, "mean_PBEsol_born_charge_along_a_b_c_e": [5.14, 4.99, 5.14]}, "O": {"largest_shift_A": 0.37, "mean_PBEsol_born_charge_along_a_b_c_e": [-3.1, -2.98, -3.1]}}, "framework's_bonds": {"ideal": 48, "lost": 0, "new": 0}, "valence_edge": {"over_the_mean_potential_at_the_oxygen_cores_eV": 122.24, "elements'_shares": {"O": 0.97}}, "conduction_edge": {"over_the_mean_potential_at_the_oxygen_cores_eV": 124.47, "elements'_shares": {"Ti": 0.74, "Nb": 0.19, "O": 0.05}}}, "changes": {"from": "perovskite SrTiO₃, stress-free", "1000 over the mean static permittivity": {"r²SCAN+rVV10": 3.9, "PBEsol": 3.1, "LDA": -0.4, "methods_agree_on_the_sign": "no"}, "the permittivity between fields of ±1 MV/cm along the most polarisable axis": {"r²SCAN+rVV10": -53.0, "PBEsol": -63.0, "LDA": -26.0, "methods_agree_on_the_sign": "yes"}, "the gap, in eV": {"r²SCAN+rVV10": -0.14, "PBEsol": -0.21, "LDA": -0.19, "HSE06": -0.17, "dielectric-dependent hybrid": -0.05, "methods_agree_on_the_sign": "yes"}}, "r²SCAN+rVV10_structure": {"cell_A": [[7.862, 0.001, -0.011], [0.001, 7.862, -0.003], [-0.011, -0.003, 7.863]], "fractional_positions": {"Sr": "0.9908 0.0001 0.0075; 0.9959 0.9976 0.4940; 0.9925 0.5078 0.0045; 0.9946 0.5083 0.4956; 0.5028 0.9982 0.0013; 0.5042 0.9969 0.4927; 0.5017 0.5092 0.0020; 0.5067 0.5104 0.4910", "Ti": "0.2452 0.2585 0.2497; 0.2480 0.7600 0.2481; 0.7449 0.2546 0.2452; 0.7468 0.2581 0.7449; 0.7483 0.7551 0.2477; 0.7517 0.7603 0.7475", "Nb": "0.2488 0.2492 0.7487", "Sc": "0.2493 0.7491 0.7504", "O": "0.2550 0.2800 0.0026; 0.0022 0.2397 0.2494; 0.2585 0.9987 0.2198; 0.2481 0.2141 0.4998; 0.9997 0.2802 0.7523; 0.2192 0.0060 0.7847; 0.2494 0.7135 0.0109; 0.9990 0.7558 0.2514; 0.2438 0.4925 0.2816; 0.2517 0.7770 0.4903; 0.9900 0.7136 0.7490; 0.2847 0.4899 0.7190; 0.7495 0.2396 0.0025; 0.5021 0.2550 0.2546; 0.7441 0.9982 0.2585; 0.7530 0.2551 0.5023; 0.5024 0.2138 0.7502; 0.7820 0.9988 0.7439; 0.7526 0.7556 0.0030; 0.5031 0.7412 0.2487; 0.7582 0.4971 0.2444; 0.7492 0.7415 0.4989; 0.5107 0.7770 0.7534; 0.7198 0.4924 0.7582"}}, "notes_on_the_results": {"doubts": ["In r²SCAN+rVV10, PBEsol and the LDA a vibration that carries a dipole is so soft that the static permittivity along a (the most polarisable axis in PBEsol) is uncertain by more than 20%.", "The functionals differ more than twofold on the static permittivity along a (the most polarisable axis in PBEsol).", "The functionals end in different space groups, which adds to their differences.", "In r²SCAN+rVV10 and PBEsol a field of 1 MV/cm seems to switch the cell to another polarisation or form, which may even lie slightly lower, so the permittivity between the fields includes that jump, and may not be reversible.", "In r²SCAN+rVV10, PBEsol and the LDA the cell is polar, so its permittivity may be a frozen ferroelectric's, and far from that at room temperature."]}, "run_times": ["a search with the learned potential PET-MAD (40 atoms): 473 s on 16 vCPUs (AMD EPYC).", "PBEsol relaxation in VASP, 4 runs (40 atoms): 512 to 1,104 s each on 32 vCPUs (AMD EPYC, Intel Xeon).", "PBEsol forces on displaced atoms in VASP, 13 runs (40 atoms): 1,326 to 2,777 s each on 32 vCPUs (AMD EPYC, Intel Xeon).", "r²SCAN+rVV10 relaxation in VASP, 2 runs (40 atoms): 1,146 to 1,690 s each on 32 vCPUs (AMD EPYC).", "PBEsol permittivity and Born charges by perturbation theory in VASP, 2 runs (40 atoms): 2,015 to 2,189 s each on 32 vCPUs (AMD EPYC).", "r²SCAN+rVV10 forces on displaced atoms in VASP, 9 runs (40 atoms): 692 to 1,925 s each on 32 vCPUs (AMD EPYC, Intel Xeon).", "r²SCAN+rVV10 relaxation under constant forces in VASP, 7 runs (40 atoms): 1,065 to 1,824 s each on 32 vCPUs (AMD EPYC, Intel Xeon).", "r²SCAN+rVV10 levels on a fine mesh in VASP (40 atoms): 1,146 s on 32 vCPUs (AMD EPYC).", "PBEsol relaxation under constant forces in VASP, 3 runs (40 atoms): 607 to 1,261 s each on 32 vCPUs (AMD EPYC, Intel Xeon).", "PBEsol levels on a fine mesh in VASP, 2 runs (40 atoms): 377 to 651 s each on 32 vCPUs (AMD EPYC, Intel Xeon).", "LDA relaxation in VASP (40 atoms): 578 s on 32 vCPUs (Intel Xeon).", "LDA forces on displaced atoms in VASP, 4 runs (40 atoms): 309 to 1,386 s each on 32 vCPUs (AMD EPYC).", "LDA permittivity and Born charges by perturbation theory in VASP (40 atoms): 2,073 s on 32 vCPUs (AMD EPYC).", "LDA relaxation under constant forces in VASP, 2 runs (40 atoms): 651 to 837 s each on 32 vCPUs (Intel Xeon).", "LDA levels on a fine mesh in VASP (40 atoms): 416 s on 32 vCPUs (Intel Xeon).", "HSE06 single point in VASP (40 atoms): 1,079 s on 32 vCPUs (AMD EPYC).", "dielectric-dependent hybrid single point in VASP (40 atoms): 1,234 s on 32 vCPUs (AMD EPYC)."]}